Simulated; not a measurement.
{"film": "hydrogenated amorphous silicon carbonitride (SiCN:H) with 21% H", "guest": "Na", "charge": "+1", "method": "Plane-wave PAW DFT in our DFT code, at Γ, in fixed periodic cells with one added atom of the guest. Many starts were proposed by a learned potential, and r²SCAN found every structure here, with a cutoff of 330 eV, coarse grids and a held total spin. Energies are single points at those structures, with a free spin and the program's search for lower electronic states, in r²SCAN, r²SCAN+rVV10 and PBEsol at 570 eV, and in HSE06 and DD-PBE0 at 510 eV. (The cutoffs are smooth, and the program's warnings quote their upper ends, 10% higher.) Another method may prefer another site, spin or path than r²SCAN's. DD-PBE0 is PBE0 with 1/ε∞ of exact exchange, here 0.23. A full shell with a wide gap was tested for a magnetic state only in r²SCAN. There is no spin–orbit coupling, and no thermal or zero-point term. A cell's highest filled and lowest empty Kohn–Sham levels are given where they lie at the guest, shifted for its images, which can put them outside the gap.", "cells": "The film is modelled by 5 periodic cells, with no surface, which were chosen from 12 for a low energy and a wide gap. Each was built from chosen groups, with no dangling bond, by Wooten, Winer and Weaire's bond switching on our own rough springs, at a chosen 2.35 g/cm³, so its chemistry is assumed, and a deposited film has more defects. The learned potential PET-MAD-S 1.6 then relaxed each, with or without a brief anneal, and kept whichever of 60 or more local disturbances lowered it, and r²SCAN+rVV10 relaxed it to zero stress. This record uses 2 of them. Once relaxed, the first has one twofold N.", "check_against_measurements": "This film and charge haven't been checked. In the method's main check, which it missed, singly charged ions' barriers in SiO₂ and As₂Se₃ were about a quarter too low. Six looser comparisons were from 56% too low to 31% too high, and four disputed or doubtful measurements were missed by factors of 2 to 9.", "known_errors": "Cells' barriers scatter by a median 21% of their mean. A missed chain leaves a barrier too high, and a missed site too low. Searched twice as hard from another seed, 11 barriers under 2.8 eV moved by a mean of 7% (37% at worst). Higher ones are usually too high: 11 moved by a mean of 12% (39% at worst), mostly downwards. The RPA, at r²SCAN's structures, differed from 113 full shells' barriers by a mean of 4%, and VASP's r²SCAN from 14 barriers by 1%. In cells four times as large, 9 barriers at charge +1 moved by a mean of 1.4%, and 3 other saddles weren't found again. Real films have rarer and deeper traps, and other defects, than a few small cells do.", "film_alone": {"atoms_in_a_cell": {"Si": 46, "N": 32, "C": 26, "H": 28}, "density_g_per_cm3": 2.51, "r²SCAN_permittivity_at_Γ_as_a_median_of_three_cells": {"static": 7.48, "optical": 4.29}, "gap_at_Γ_eV": {"r²SCAN": 3.16, "r²SCAN+rVV10": 3.14, "PBEsol": 2.68, "HSE06": 3.91, "DD-PBE0": 4.5}, "flaws_summed_over_these_cells": {"N with 2 bonds": 1, "C with 5 bonds": 1, "Si with 5 bonds": 1, "N with 4 bonds": 1}}, "definitions": "A cell's barrier is the highest top on the lowest chain of hops found that takes the guest from its lowest site to a site at least 10 Å away, and counts from the lowest site. The search, in r²SCAN, pulled the guest from the low sites in many directions, ran elastic bands between some of them, converged the saddles that mattered, and relaxed to both sides of each. The other methods were run only at the first site and r²SCAN's one or two highest tops, so they can miss their own highest. It's that atom's own barrier, with no field and no other defect. The charge is the whole cell's, and the barrier has no correction for its images. The film's strain energy is that of its atoms as they stand, with the guest taken away, over the untouched film. Its lasting change compares the last site with the first, each emptied and relaxed. Two of the film's atoms count as bonded up to 0.33 Å over their covalent radii's sum, unless both are Si, Ge, B or P and they share two or more N, O or C neighbours. A bond is listed as broken or made only if their distance also changes by over 0.5 Å, and a metal's contacts with metals, Si or Ge aren't listed.", "this_charge's_mean_energy_over_the_stablest_at_mid-gap_eV": {"r²SCAN": 0.0, "HSE06": 0.0}, "mean_barrier_eV": {"r²SCAN": 1.65, "r²SCAN+rVV10": 1.68, "PBEsol": 1.63, "HSE06": 1.69, "DD-PBE0": 1.69}, "methods_spread_percent_of_r²SCAN's": 4, "methods_agree_on_the_cells'_order": true, "rates": {"about": "log₁₀ of the rate a second of such a move, from each method's mean barrier, with an assumed prefactor of 10¹³ a second, no field, and the film and the charge unchanged. An error of 0.2 eV is 1.5 powers of ten at 400 °C.", "100 °C": {"r²SCAN": -9.3, "r²SCAN+rVV10": -9.7, "PBEsol": -9.0, "HSE06": -9.8, "DD-PBE0": -9.8, "r²SCAN's_slowest_and_fastest_cells": [-16.2, -2.4]}, "400 °C": {"r²SCAN": 0.6, "r²SCAN+rVV10": 0.4, "PBEsol": 0.8, "HSE06": 0.3, "DD-PBE0": 0.3, "r²SCAN's_slowest_and_fastest_cells": [-3.2, 4.5]}}, "by_cell": {"cell 1": {"search": "162 pulls and 8 bands met 41 sites and 9 converged saddles, in 5,241 force calls, until nothing was left to try.", "barrier_eV": {"r²SCAN": 1.14, "r²SCAN+rVV10": 1.16, "PBEsol": 1.11, "HSE06": 1.12, "DD-PBE0": 1.13}, "r²SCAN": {"lowest_site": {"film's_bonds_changed": {"broken": {"Si–C": 2, "Si–N": 2}, "made": {"Si–N": 4, "Si–C": 1}}, "neighbours_Å": "N 2.49, N 2.57, N 2.67, N 2.85, N 2.87, Si 3.02", "guest's_Bader_charge_e": 0.88, "cell's_moment_μB": 0, "film's_strain_energy_eV": -1.03, "atoms_within_3.6_Å_of_the_guest_xyz": "N 2.13 -0.55 1.17; N -1.49 2.00 -0.63; N 1.37 2.07 -0.98; H -1.10 -0.34 2.44; N 0.07 2.32 1.65; N -1.42 -2.45 -0.45; Si -0.18 2.38 -1.78; Si -0.92 -2.63 1.16; C -1.64 -1.27 2.27; H -2.33 -2.00 -0.59; Si 1.44 2.72 0.67; C 2.11 -1.79 -1.59; Si 3.10 -0.70 -0.33; H -0.29 1.43 -2.91; H -1.43 -1.12 -2.72; H -3.33 0.09 -0.23; Si -1.35 2.95 0.93; C 0.89 -3.17 1.19; Si 2.08 -2.03 2.10"}, "highest_top": {"distance_from_the_lowest_site_Å": 3.0, "film's_bonds_changed_since_then": "none", "neighbours_Å": "H 1.91, H 2.02, H 2.31, N 2.62, N 2.69, Si 2.83, N 2.91", "guest's_Bader_charge_e": 0.87, "cell's_moment_μB": 0, "film's_strain_energy_eV": -0.5, "atoms_within_3.6_Å_of_the_guest_xyz": "H 1.21 -0.53 -1.38; H -0.90 0.70 1.66; H -0.07 -2.01 1.14; N 0.95 -1.95 1.14; N -2.53 -0.04 -0.69; H -2.16 0.55 -1.43; C -1.61 1.52 1.46; N -0.55 2.26 -1.35; H 0.42 2.10 -1.64; C 1.80 -1.44 -1.42; Si -0.66 2.73 0.36; N 0.96 2.55 1.02; H 2.18 1.93 -1.24; Si -2.61 -1.72 -0.69; Si 1.41 -2.91 -0.26; N -1.86 -2.58 0.65; Si -3.20 0.60 0.78; N -1.47 -2.51 -1.75"}, "hops": [{"top_eV": 1.14, "neighbours_at_the_top_Å": "H 1.91, H 2.02, H 2.31, N 2.62, N 2.69, Si 2.83, N 2.91", "next_site_eV": 0.72, "neighbours_there_Å": "H 2.27, N 2.40, N 2.41, N 2.65", "guest_moves_Å": 4.9, "film's_largest_move_Å": 1.3}, {"top_eV": 0.92, "neighbours_at_the_top_Å": "H 2.15, H 2.33, H 2.56, N 2.59, N 2.62, Si 2.97", "next_site_eV": 0.04, "neighbours_there_Å": "H 2.25, H 2.29, N 2.43, N 2.50, H 2.54", "guest_moves_Å": 3.4, "film's_largest_move_Å": 1.5}, {"top_eV": 0.91, "top_is": "a site with next to no barrier beside it", "neighbours_at_the_top_Å": "H 2.09, H 2.15, H 2.21, H 2.27, H 2.43", "next_site_eV": 0.91, "neighbours_there_Å": "H 2.09, H 2.15, H 2.21, H 2.27, H 2.43", "guest_moves_Å": 3.5, "film's_largest_move_Å": 1.2, "lesser_sites_passed": 1}], "film's_bonds_changed_at_the_end": "none", "lasting_change_in_the_film_eV": 0.0}}, "cell 2": {"search": "163 pulls and 5 bands met 35 sites and 6 converged saddles, in 5,156 force calls, of which the last 3,733 gained little or nothing.", "barrier_eV": {"r²SCAN": 2.16, "r²SCAN+rVV10": 2.2, "PBEsol": 2.15, "HSE06": 2.25, "DD-PBE0": 2.26}, "r²SCAN": {"lowest_site": {"film's_bonds_changed": "none", "neighbours_Å": "H 2.32, N 2.47, N 2.60, N 2.68", "guest's_Bader_charge_e": 0.9, "cell's_moment_μB": 0, "film's_strain_energy_eV": 0.39, "atoms_within_3.6_Å_of_the_guest_xyz": "H 0.82 1.95 0.96; N -0.86 -0.02 -2.31; N -2.06 1.48 0.58; N -1.94 -1.57 0.96; H 1.65 -2.32 -0.37; Si -2.86 -0.10 0.61; H -0.20 -0.56 -2.88; H -0.35 0.57 2.88; H 1.82 -0.28 -2.94; Si -2.41 -0.97 -2.34"}, "highest_top": {"distance_from_the_lowest_site_Å": 7.8, "film's_bonds_changed_since_then": {"broken": {"Si–N": 1, "Si–C": 1}}, "neighbours_Å": "H 1.87, H 2.50, C 2.53, Si 2.65, Si 2.77, N 2.84", "guest's_Bader_charge_e": 0.84, "cell's_moment_μB": 0, "lowest_empty_level": {"over_the_film's_valence_edge_eV": 0.89, "share_on_the_guest": 0.08}, "film's_strain_energy_eV": 1.24, "atoms_within_3.6_Å_of_the_guest_xyz": "H -0.78 1.28 -1.13; H -1.72 1.41 1.13; C 1.95 -1.08 1.20; Si -0.63 0.65 -2.47; Si -0.92 -1.53 1.95; Si 2.67 -0.60 -0.37; N -0.51 -1.10 -2.57; H 0.54 0.53 2.77; H -2.77 0.78 -0.18; N 1.11 0.73 -2.73; N 0.37 -3.01 -0.25; C -2.63 1.57 0.55; N -2.14 -2.27 0.92; N 2.34 -1.72 -1.58; Si 1.24 -2.81 1.26; H 0.04 2.32 2.44; Si 1.35 -1.13 -2.95; H 1.73 2.24 2.01; C -1.83 -0.57 3.04"}, "hops": [{"top_eV": 2.16, "neighbours_at_the_top_Å": "H 1.87, H 2.50, C 2.53, Si 2.65, Si 2.77, N 2.84", "next_site_eV": 0.64, "neighbours_there_Å": "H 2.22, H 2.33, H 2.39, H 2.42, H 2.44, H 2.53, N 2.54, Si 3.13", "guest_moves_Å": 9.1, "film's_largest_move_Å": 1.5, "lesser_sites_passed": 3}, {"top_eV": 1.66, "neighbours_at_the_top_Å": "H 1.77, N 2.18, N 2.23, Si 2.55, H 2.56", "next_site_eV": 0.75, "neighbours_there_Å": "H 2.06, H 2.13, N 2.42, N 2.57, N 2.59, N 2.71, Si 2.83, Si 2.92", "guest_moves_Å": 3.4, "film's_largest_move_Å": 0.4}, {"top_eV": 2.04, "neighbours_at_the_top_Å": "H 1.82, H 2.19, N 2.37, C 2.43, Si 2.46, Si 2.72, C 2.76, C 2.94", "next_site_eV": 1.67, "neighbours_there_Å": "H 1.98, H 2.10, H 2.20, N 2.26, C 2.53, Si 2.60, N 2.72, C 2.84, N 2.88", "guest_moves_Å": 3.1, "film's_largest_move_Å": 0.5}], "film's_bonds_changed_at_the_end": "none", "lasting_change_in_the_film_eV": -0.18}}}, "doubts": ["Some of these results are doubtful; see the notes after them."], "notes_on_the_results": {"doubts": ["At the lowest site in cell 1, the guest binds to or undoes a flaw of the cell's own (C with 5 bonds, N with 2 bonds), which may hold some of the charge, and may be rarer in a real film."]}, "run_times": ["further relaxations at one charge, in r²SCAN at the searches' cutoff, in our DFT code, 2 runs (133 atoms): 826 to 856 s each on 8 vCPUs (AMD EPYC).", "a stretch of the search for hops, in r²SCAN at the searches' cutoff, in our DFT code, 2 runs (133 atoms): 7,266 to 7,383 s each on 8 vCPUs (Intel Xeon).", "a stretch of the search for hops, in r²SCAN at the searches' cutoff, in our DFT code, 2 runs (133 atoms): 4,197 to 6,023 s each on 16 vCPUs (Intel Xeon).", "single points in r²SCAN, with the search for lower states, in our DFT code, 6 runs (132 to 133 atoms): 69 to 371 s each on 8 vCPUs (AMD EPYC, AMD EPYC 9755, Intel Xeon).", "single points in r²SCAN, then r²SCAN+rVV10, then PBEsol, with the search for lower states, in our DFT code, 5 runs (133 atoms): 95 to 251 s each on 8 vCPUs (AMD EPYC, Intel Xeon).", "single points in HSE06, then DD-PBE0, with the search for lower states, in our DFT code, 5 runs (133 atoms): 137 to 962 s each on 16 vCPUs (AMD EPYC, AMD EPYC 9755, Intel Xeon).", "relaxations of the film with the guest taken out, in r²SCAN at the searches' cutoff, in our DFT code, 2 runs (132 atoms): 108 to 147 s each on 4 vCPUs (AMD EPYC)."]}